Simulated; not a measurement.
{"material": "amorphous SiO₂/largely crystalline HfO₂ with an oxide layer of 50% Bi and 50% Zr", "family": "dipole layers between amorphous silica and largely crystalline hafnia", "design": {"dopant": "Bi", "codopant": "Zr", "share": 50}, "added_cations_1e14_per_cm2": {"Bi": 3.63, "Zr": 3.63}, "method": "Learned potentials made this structure. NEP89 quenched the two films, and PET-MAD relaxed them, and then, with every mass set to 25 u, melted the middle of the stack at 5000 K, held it at 3200 K for 4.5 ps, cooled it to 1400 K in 9 ps and then to 100 K, and relaxed it. r²SCAN at 500 eV (PAW, Γ point, dipole correction) then relaxed it for up to 12 steps, towards 0.12 eV/Å. Atoms tagged 0 stayed where the potentials put them, and those tagged 2 moved as one body. The undoped stacks' and crystalline oxides' values were calculated beforehand in the DFT code, with the same PAW files. A threshold shift is the vacuum step of a blank, which is the same stack with a layer of HfO₂, less this stack's.", "check_against_measurements": "This method missed its check: for six elements, differences between mean shifts were 0.32 V off, where 0.25 was allowed and predicting no change gives 0.44. That supports a large change's direction, and not its size. The other quantities are unchecked. No measured shift was compared for Bi. No measured shift was compared for Zr.", "limits": "There is no silicon channel, gate metal or fixed charge, and the layer was put at the interface by hand. The potentials have no explicit long-range electrostatics. PET-MAD's energies favour large dipoles more than r²SCAN's do, so it probably exaggerates differences between layers. The slab's free faces can set its gap. The melt's height is fixed by an assumed volume for each oxide, which the added thickness mostly repeats.", "note": "This is one small glass. Its step scatters from glass to glass by 0.6 to 1.2 V, depending on the layer, so only the mean of many is a prediction. A state's shares are as the DFT code divides it among the atoms, and another division would give other shares.", "zero_of_the_shifts": "The blank only adds HfO₂ to HfO₂, which should shift nothing, yet its vacuum step lies 0.26 ± 0.05 V from that of the stack with no layer, for an unknown cause. So the zero of these shifts is unsure by about that much, and those from the blank were mostly more negative than the measured ones.", "threshold_shift_of_all_cells_V": {"mean": -0.333, "standard_error": 0.068, "cells": 127, "mean_from_the_stack_with_no_layer": -0.069}, "r2SCAN": {"vacuum_step_hafnia_less_silica_eV": -1.433, "slab_gap_eV": 3.497, "highest_filled_state_shares": {"Si": 0.0, "O": 0.85, "Hf": 0.03, "Bi": 0.11, "Zr": 0.01}, "lowest_empty_state_shares": {"Si": 0.01, "O": 0.42, "Hf": 0.05, "Bi": 0.48, "Zr": 0.03}, "threshold_shift_V": -0.172, "largest_force_left_eV_per_angstrom": 0.061, "dopants": {"Bi": {"effective_coordination_number": 3.84, "oxygen_bond_angstrom": 2.214, "share_of_its_oxygens_on_Si": 0.14, "share_of_its_oxygens_on_Hf": 0.5}, "Zr": {"effective_coordination_number": 5.49, "oxygen_bond_angstrom": 2.098, "share_of_its_oxygens_on_Si": 0.11, "share_of_its_oxygens_on_Hf": 0.58}}, "Si_O_Si_bridges": 45, "oxygens_on_one_Si": 6, "O_O_bonds": 0}, "structure_from_the_learned_potentials": {"cell_angstrom": [10.5, 10.5, 30.0], "elements": "Si Si O O Si O O Si O Si Si Si O O O O Si Si O O O O Si O O O O O Si O Si O O O O O Si O Si O Si O O O O O O O O O Si O Si Si Si Si O Si O O O O O Si Si O O O O O O Si O Hf O Hf O O O O O O O O O Hf O Hf Hf O O O O O O Hf Hf O Hf Hf O O O O O O Hf Hf O Hf Hf Hf O O Hf O Hf O O Hf O Hf O O Hf Hf O Hf O O O O O O Hf O O O O Hf O Hf O O O O Bi O O O O Bi O O O Zr O Bi Zr O O Zr Bi O O Zr", "tags": "0110000100011010001011010101101001010110101110000001011100011110110101012221211111212112122112121111211222211121222122222222121122211122112211111111111111111111111111", "positions_angstrom": [[4.136, 7.156, 6.6], [7.773, 0.438, 11.819], [4.874, 3.879, 11.353], [8.192, 3.64, 8.919], [0.783, 10.255, 6.252], [3.46, 0.611, 9.285], [5.888, 6.121, 8.819], [2.613, 6.61, 10.936], [10.328, 5.417, 8.197], [1.398, 2.364, 6.746], [1.23, 7.497, 6.172], [5.945, 7.344, 12.716], [8.539, 9.513, 11.306], [1.045, 3.868, 6.322], [2.808, 2.589, 10.595], [9.166, 0.664, 9.118], [3.33, 0.616, 7.677], [4.938, 7.411, 9.216], [6.737, 7.448, 14.109], [4.761, 0.127, 7.138], [5.181, 5.9, 12.902], [8.595, 7.409, 16.368], [5.347, 4.935, 7.797], [3.437, 0.193, 11.82], [4.253, 4.158, 8.706], [5.251, 3.379, 13.969], [7.31, 9.97, 7.354], [1.272, 7.051, 10.179], [8.531, 7.861, 11.079], [4.71, 5.647, 6.481], [8.58, 3.214, 10.486], [0.608, 2.029, 8.127], [0.932, 1.259, 5.617], [1.114, 0.617, 10.424], [3.703, 7.352, 8.159], [2.679, 5.067, 10.508], [5.804, 9.42, 7.422], [4.873, 0.352, 13.979], [9.248, 5.389, 12.742], [8.168, 1.87, 6.972], [0.034, 1.468, 9.531], [9.794, 10.191, 6.849], [7.784, 1.872, 10.973], [6.188, 0.102, 11.767], [2.28, 6.744, 12.514], [0.265, 6.257, 5.728], [1.03, 7.616, 7.801], [5.348, 8.243, 6.354], [2.071, 10.156, 7.271], [5.714, 8.797, 8.926], [7.937, 3.423, 7.345], [10.141, 2.736, 10.446], [8.584, 0.428, 7.596], [2.706, 0.982, 10.622], [3.709, 3.881, 10.223], [1.763, 5.468, 13.393], [6.418, 3.913, 7.168], [10.377, 4.962, 6.635], [2.784, 7.264, 5.744], [4.058, 7.292, 10.582], [9.286, 6.943, 12.208], [8.529, 4.431, 11.581], [8.579, 5.313, 14.228], [0.256, 6.779, 8.966], [4.84, 10.163, 12.552], [6.926, 7.43, 11.364], [2.973, 2.084, 7.048], [9.318, 7.426, 9.655], [0.846, 8.879, 5.401], [0.329, 4.904, 12.854], [8.918, 4.305, 6.39], [4.611, 4.386, 12.889], [3.652, 0.412, 24.535], [10.272, 7.409, 23.071], [6.138, 2.16, 22.771], [8.5, 5.702, 20.456], [6.136, 5.659, 22.778], [1.99, 5.948, 19.428], [2.998, 4.39, 13.284], [7.531, 3.823, 20.378], [2.41, 0.515, 20.67], [7.675, 2.349, 18.272], [0.887, 9.158, 22.779], [3.461, 3.277, 16.357], [0.884, 5.66, 22.784], [0.636, 7.412, 19.164], [9.9, 5.596, 18.949], [2.359, 2.16, 24.163], [7.08, 6.351, 15.707], [8.9, 3.908, 24.54], [8.861, 2.165, 22.575], [10.327, 2.216, 15.492], [9.957, 9.217, 18.944], [3.614, 2.167, 22.579], [10.248, 2.22, 19.087], [10.272, 3.91, 23.068], [3.695, 2.132, 20.367], [5.18, 2.099, 18.972], [0.846, 3.967, 19.393], [8.704, 2.186, 20.383], [6.137, 9.159, 22.776], [2.203, 2.076, 18.72], [10.008, 3.971, 20.966], [3.612, 9.158, 22.582], [3.65, 3.909, 24.537], [8.858, 5.659, 22.583], [2.358, 5.658, 24.168], [3.691, 9.38, 20.452], [8.169, 0.206, 16.902], [8.551, 9.2, 20.434], [2.358, 9.158, 24.166], [0.89, 0.378, 19.355], [8.9, 0.412, 24.53], [8.899, 7.41, 24.541], [7.607, 9.158, 24.164], [7.01, 5.787, 19.029], [10.275, 0.41, 23.062], [6.459, 3.908, 24.589], [3.609, 5.659, 22.581], [7.609, 2.16, 24.16], [3.649, 7.409, 24.536], [5.025, 0.41, 23.065], [6.462, 0.412, 24.589], [1.209, 3.908, 24.595], [3.642, 5.419, 20.472], [7.607, 5.658, 24.166], [7.431, 7.526, 20.685], [6.291, 3.899, 18.65], [1.212, 0.411, 24.589], [1.209, 7.412, 24.599], [6.459, 7.41, 24.592], [1.977, 8.876, 19.501], [4.848, 0.456, 21.017], [4.914, 9.453, 18.825], [5.021, 3.909, 23.064], [8.861, 9.156, 22.581], [7.538, 0.512, 20.177], [0.572, 7.492, 17.156], [0.887, 2.161, 22.776], [5.022, 7.407, 23.065], [4.879, 3.886, 20.953], [6.055, 7.595, 18.909], [4.548, 7.366, 20.607], [2.362, 3.781, 20.673], [5.847, 1.351, 16.481], [10.005, 7.415, 20.897], [3.205, 5.253, 16.822], [2.534, 1.215, 15.224], [5.755, 7.1, 16.992], [8.46, 0.817, 13.254], [7.406, 9.006, 18.622], [7.904, 2.239, 16.074], [6.849, 4.428, 16.688], [4.862, 8.554, 12.668], [1.253, 4.252, 17.345], [9.612, 9.286, 16.752], [10.196, 9.696, 14.958], [0.045, 0.848, 13.81], [4.463, 1.892, 15.122], [0.758, 0.238, 17.332], [1.559, 5.841, 14.962], [1.547, 2.059, 16.67], [10.251, 5.729, 16.225], [10.009, 0.382, 20.935], [4.434, 4.976, 18.631], [6.452, 0.434, 18.337]]}, "structure_after_r2SCAN": {"cell_angstrom": [10.5, 10.5, 30.0], "elements": "Si Si O O Si O O Si O Si Si Si O O O O Si Si O O O O Si O O O O O Si O Si O O O O O Si O Si O Si O O O O O O O O O Si O Si Si Si Si O Si O O O O O Si Si O O O O O O Si O Hf O Hf O O O O O O O O O Hf O Hf Hf O O O O O O Hf Hf O Hf Hf O O O O O O Hf Hf O Hf Hf Hf O O Hf O Hf O O Hf O Hf O O Hf Hf O Hf O O O O O O Hf O O O O Hf O Hf O O O O Bi O O O O Bi O O O Zr O Bi Zr O O Zr Bi O O Zr", "tags": "0110000100011010001011010101101001010110101110000001011100011110110101012221211111212112122112121111211222211121222122222222121122211122112211111111111111111111111111", "positions_angstrom": [[4.136, 7.156, 6.6], [7.85, 0.479, 11.782], [4.933, 3.952, 11.283], [8.192, 3.64, 8.919], [0.783, 10.255, 6.252], [3.46, 0.611, 9.285], [5.888, 6.121, 8.819], [2.626, 6.638, 10.903], [10.328, 5.417, 8.197], [1.398, 2.364, 6.746], [1.23, 7.497, 6.172], [6.035, 7.426, 12.637], [8.607, 9.553, 11.266], [1.045, 3.868, 6.322], [2.84, 2.607, 10.613], [9.166, 0.664, 9.118], [3.33, 0.616, 7.677], [4.938, 7.411, 9.216], [6.891, 7.594, 13.98], [4.761, 0.127, 7.138], [5.296, 5.981, 12.849], [8.862, 7.619, 16.192], [5.347, 4.935, 7.797], [3.499, 0.237, 11.817], [4.253, 4.158, 8.706], [5.449, 3.461, 13.833], [7.31, 9.97, 7.354], [1.268, 7.058, 10.176], [8.588, 7.91, 11.03], [4.71, 5.647, 6.481], [8.613, 3.25, 10.474], [0.608, 2.029, 8.127], [0.932, 1.259, 5.617], [1.133, 0.633, 10.434], [3.703, 7.352, 8.159], [2.685, 5.086, 10.504], [5.804, 9.42, 7.422], [5.026, 0.377, 13.936], [9.356, 5.448, 12.679], [8.168, 1.87, 6.972], [0.042, 1.464, 9.529], [9.794, 10.191, 6.849], [7.799, 1.926, 10.958], [6.268, 0.124, 11.713], [2.346, 6.816, 12.48], [0.265, 6.257, 5.728], [1.03, 7.616, 7.801], [5.348, 8.243, 6.354], [2.071, 10.156, 7.271], [5.714, 8.797, 8.926], [7.937, 3.423, 7.345], [10.165, 2.739, 10.438], [8.584, 0.428, 7.596], [2.73, 1.0, 10.625], [3.719, 3.903, 10.216], [1.864, 5.525, 13.341], [6.418, 3.913, 7.168], [10.377, 4.962, 6.635], [2.784, 7.264, 5.744], [4.07, 7.315, 10.574], [9.366, 6.999, 12.147], [8.611, 4.487, 11.543], [8.691, 5.383, 14.158], [0.256, 6.779, 8.966], [4.92, 10.204, 12.507], [6.987, 7.48, 11.277], [2.973, 2.084, 7.048], [9.336, 7.46, 9.604], [0.846, 8.879, 5.401], [0.437, 4.958, 12.789], [8.918, 4.305, 6.39], [4.733, 4.473, 12.814], [4.093, 0.656, 24.308], [10.713, 7.653, 22.845], [6.579, 2.404, 22.545], [8.901, 5.937, 20.252], [6.577, 5.903, 22.552], [2.385, 6.177, 19.225], [3.13, 4.473, 13.247], [7.953, 4.059, 20.198], [2.824, 0.732, 20.465], [8.037, 2.611, 18.061], [1.328, 9.402, 22.552], [3.742, 3.418, 16.208], [1.325, 5.904, 22.558], [1.054, 7.654, 18.961], [10.289, 5.822, 18.74], [2.8, 2.404, 23.937], [7.36, 6.526, 15.552], [9.341, 4.152, 24.313], [9.302, 2.409, 22.349], [10.564, 2.406, 15.305], [10.361, 9.434, 18.751], [4.055, 2.411, 22.353], [10.628, 2.458, 18.847], [10.712, 4.154, 22.842], [4.085, 2.358, 20.155], [5.567, 2.314, 18.78], [1.272, 4.17, 19.216], [9.111, 2.424, 20.158], [6.578, 9.403, 22.55], [2.566, 2.31, 18.542], [10.432, 4.206, 20.751], [4.053, 9.402, 22.356], [4.091, 4.153, 24.311], [9.299, 5.903, 22.356], [2.799, 5.902, 23.942], [4.109, 9.614, 20.234], [8.506, 0.474, 16.699], [8.96, 9.436, 20.231], [2.799, 9.402, 23.94], [1.298, 0.59, 19.15], [9.342, 0.656, 24.303], [9.34, 7.654, 24.315], [8.048, 9.402, 23.938], [7.393, 6.018, 18.85], [10.716, 0.654, 22.836], [6.9, 4.152, 24.363], [4.05, 5.903, 22.355], [8.05, 2.404, 23.933], [4.09, 7.653, 24.31], [5.466, 0.654, 22.838], [6.902, 0.656, 24.363], [1.65, 4.152, 24.369], [4.045, 5.658, 20.248], [8.048, 5.902, 23.94], [7.846, 7.771, 20.491], [6.639, 4.125, 18.516], [1.653, 0.655, 24.363], [1.65, 7.656, 24.372], [6.9, 7.654, 24.365], [2.405, 9.113, 19.254], [5.265, 0.688, 20.792], [5.332, 9.688, 18.618], [5.462, 4.153, 22.838], [9.302, 9.4, 22.355], [7.961, 0.743, 19.97], [0.862, 7.678, 16.972], [1.328, 2.405, 22.55], [5.463, 7.651, 22.839], [5.319, 4.142, 20.701], [6.459, 7.837, 18.708], [4.963, 7.6, 20.383], [2.788, 4.02, 20.492], [6.149, 1.518, 16.311], [10.431, 7.647, 20.685], [3.56, 5.416, 16.576], [2.732, 1.41, 15.022], [6.046, 7.292, 16.85], [8.608, 0.88, 13.175], [7.839, 9.224, 18.389], [8.151, 2.506, 15.844], [7.099, 4.625, 16.532], [4.914, 8.596, 12.604], [1.597, 4.478, 17.175], [9.866, 9.476, 16.604], [10.47, 9.833, 14.806], [0.229, 0.986, 13.653], [4.699, 1.994, 14.999], [1.087, 0.453, 17.141], [1.703, 5.928, 14.892], [1.79, 2.268, 16.473], [10.484, 5.877, 16.231], [10.433, 0.626, 20.715], [4.756, 5.152, 18.399], [6.846, 0.662, 18.141]]}, "run_times": ["melt and quench of 2 cells with the learned potential PET-MAD, 64 runs (166 atoms): 2,964 to 5,564 s each on 4 vCPUs (AMD EPYC).", "r²SCAN relaxation, 128 runs (166 atoms): 110 to 725 s each on 16 vCPUs (AMD EPYC, Intel Xeon).", "HSE06 single point, 4 runs (166 atoms): 494 to 808 s each on 16 vCPUs (AMD EPYC, Intel Xeon)."]}